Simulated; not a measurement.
{"formula": "Nb3WMo8", "space_group": "Immm", "property": "relaxed structure and formation energy", "method": {"name": "r²SCAN", "program": "dft", "known_error": "On alloys and other crystals with few anions or none in our tests, it missed measured formation enthalpies by 0.05 eV per atom and volumes by 1.5% on average. Its competing phases and elements may have used any of our builds. Put on one zero, their energies agreed within 0.13 meV per atom in nine of ten, but about one magnetic run in fifty ended in another state."}, "notes": ["A learned potential took the relaxation's first steps, and DFT finished it. No distortion of lower symmetry was looked for, except any that an order of spins or orbitals brings, so the crystal may be unstable against one.", "The values with spin–orbit coupling rest on a further run, with no atom moved. All the others leave it out.", "The hull is built from a list of measured and predicted phases of these elements, in the same method. Most of those were relaxed by a learned potential and then loosely by DFT, which in a few left the potential's cell as it was.", "In our tests the cohesive energies of 22 transition metals missed by 0.4 eV per atom on average, and a compound carries its elements' errors in proportion.", "The states at the Fermi level are averaged over about 0.1 eV.", "A label such as Nb1 counts that element's sites, in the structure's order.", "The formation energy is relative to bcc Nb, bcc W and bcc Mo.", "Our list of phases has no other structure of this formula, so none was compared."], "values": {"formation_energy_eV_per_atom": -0.095, "energy_above_hull_meV_per_atom": 0, "cohesive_energy_eV_per_atom": 6.12, "band_gap_eV": 0.0, "states_at_fermi_level_per_eV_per_atom": 0.5, "unenhanced_sommerfeld_coefficient_mJ_per_K2_per_mol_of_atoms": 1.18, "density_g_per_cm3": 10.52, "volume_Å3_per_atom": 16.18, "magnetic_order": "none", "formation_energy_with_spin_orbit_eV_per_atom": -0.093, "band_gap_with_spin_orbit_eV": 0.0, "states_at_fermi_level_with_spin_orbit_per_eV_per_atom": 0.5, "dimensions_of_bonding": 3, "is_polar": false, "nearest_neighbours_Å": {"Mo–Mo": 2.71, "Nb–Mo": 2.76, "W–Mo": 2.76}, "neighbours": {"Nb1": "10 Mo (4 at 2.78, 4 at 2.79 and 2 at 3.18 Å) and 4 Nb at 3.19 Å", "Nb2": "10 Mo (8 at 2.76 to 2.79 and 2 at 3.16 Å), 2 W at 3.18 Å and 2 Nb at 3.19 Å", "W": "10 Mo (4 at 2.76, 4 at 2.77 and 2 at 3.15 Å) and 4 Nb at 3.18 Å", "Mo1": "9 Mo (4 at 2.73 to 2.75 and 5 at 3.17 to 3.21 Å), 3 Nb (2 at 2.76 and 1 at 3.18 Å) and 2 W at 2.77 Å", "Mo2": "9 Mo (4 at 2.71 to 2.73 and 5 at 3.20 to 3.27 Å), 4 Nb (2 at 2.78 and 2 at 2.79 Å) and 1 W at 3.15 Å", "Mo3": "9 Mo (4 at 2.71 to 2.75 and 5 at 3.17 to 3.24 Å), 1 W at 2.76 Å and 4 Nb (2 at 2.77, 1 at 2.79 and 1 at 3.16 Å)"}, "lowest_mixture_of_other_formulas": [{"formula": "NbMo3", "space_group": "Fm-3m", "share_of_atoms": 0.667, "formation_energy_eV_per_atom": -0.089, "structure_is_from": "OQMD"}, {"formula": "NbWMo2", "space_group": "Fm-3m", "share_of_atoms": 0.333, "formation_energy_eV_per_atom": -0.107, "structure_is_from": "OQMD"}], "energy_above_that_mixture_meV_per_atom": 0}, "structure": {"cell": {"a": 4.501, "b": 9.017, "c": 9.57}, "sites": [["Nb", "2a", 0, 0, 0], ["Nb", "4h", 0, 0.2491, 0.5], ["W", "2d", 0.5, 0, 0.5], ["Mo", "4i", 0, 0, 0.332], ["Mo", "4j", 0.5, 0, 0.1708], ["Mo", "8l", 0, 0.252, 0.1694]], "relaxed_in": "r²SCAN", "before_relaxation": {"source": "a calculated one from the Alexandria database", "space_group": "Immm", "cell": {"a": 4.531, "b": 9.042, "c": 9.605}, "sites": [["Nb", "2a", 0, 0, 0], ["Nb", "4h", 0, 0.2491, 0.5], ["W", "2d", 0.5, 0, 0.5], ["Mo", "4i", 0, 0, 0.3321], ["Mo", "4j", 0.5, 0, 0.1707], ["Mo", "8l", 0, 0.252, 0.1693]]}}, "notes_on_the_results": {"notes": ["The relaxed crystal is itself among the listed phases, one from Alexandria.", "No lower state came from starting with parallel or opposed spins."]}, "run_times": {"relaxation_and_ground_state": ["The learned potential PET-MAD, first guess at the structure, which DFT may not use (12 atoms): 9 s on 4 vCPUs (AMD EPYC).", "r²SCAN single point, 8 runs (12 atoms): from 11 s (160 k-points, light settings) to 32 s (160 k-points, spin-polarised, light settings) on 4 vCPUs (AMD EPYC), summing to 2.8 min.", "r²SCAN single point, 5 runs: from 12 s (12 atoms, 540 k-points) to 27 s (24 atoms, 96 k-points, spin-polarised, light settings) on 16 vCPUs (AMD EPYC), summing to 95 s.", "r²SCAN relaxation (12 atoms, 192 k-points, 6 steps): 14 s on 16 vCPUs (AMD EPYC).", "r²SCAN single point with band energies (12 atoms, 288 k-points, bands at 192 k-points): 15 s on 16 vCPUs (AMD EPYC).", "r²SCAN single point with density of states (12 atoms, 135 k-points, 1,080-point k-mesh for the density of states): 17 s on 16 vCPUs (AMD EPYC).", "r²SCAN+SOC single point with density of states (12 atoms, 135 k-points, 1,080-point k-mesh for the density of states): 46 s on 16 vCPUs (AMD EPYC).", "Together these used 62 vCPU-minutes."]}}